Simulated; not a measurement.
{"formula": "LuAlO3", "space_group": "Imma", "property": "relaxed structure and formation energy", "method": {"name": "r²SCAN", "program": "dft", "known_error": "On oxides and halides in our tests, it missed measured formation enthalpies by 0.07 eV per atom and volumes by 1% on average. Its competing phases and elements may have used any of our builds. Put on one zero, their energies agreed within 0.13 meV per atom in nine of ten, but about one magnetic run in fifty ended in another state."}, "notes": ["A learned potential took the relaxation's first steps, and DFT finished it. No distortion of lower symmetry was looked for, except any that an order of spins or orbitals brings, so the crystal may be unstable against one.", "The hull is built from a list of measured and predicted phases of these elements, in the same method. Most of those were relaxed by a learned potential and then loosely by DFT, which in a few left the potential's cell as it was.", "A label such as O1 counts that element's sites, in the structure's order.", "The formation energy is relative to hcp Lu (ferromagnetic in r²SCAN, unlike the real metal; the moments lower that metal by about 25 meV per Lu atom), fcc Al and O₂ molecules.", "The gap in r²SCAN is typically 20 to 30% too narrow, by our tests."], "values": {"formation_energy_eV_per_atom": -3.56, "energy_above_hull_meV_per_atom": 57, "cohesive_energy_eV_per_atom": 6.85, "band_gap_eV": 5.21, "gap_is_direct": true, "least_direct_gap_eV": 5.21, "density_g_per_cm3": 8.37, "volume_Å3_per_atom": 9.92, "magnetic_order": "none", "dimensions_of_bonding": 3, "is_polar": false, "nearest_neighbours_Å": {"Al–O": 1.87, "Lu–O": 2.17}, "neighbours": {"Lu": "7 O (1 at 2.17, 4 at 2.27 and 2 at 2.66 Å) [5 more O at 2.96 to 3.01 Å]", "Al": "6 O (4 at 1.87 and 2 at 1.92 Å) [AlO₆ octahedron]", "O1": "2 Al at 1.92 Å (149° apart) and 3 Lu (1 at 2.17 and 2 at 2.66 Å)", "O2": "2 Al at 1.87 Å (155° apart) and 2 Lu at 2.27 Å"}, "shortest_distances_of_other_pairs_Å": {"Lu–Al": 3.1, "Lu–Lu": 3.51, "Al–Al": 3.66}, "lowest_mixture_of_other_formulas": [{"formula": "Lu3Al5O12", "space_group": "Ia-3d", "share_of_atoms": 0.8, "formation_energy_eV_per_atom": -3.556, "structure_is_from": "the Materials Project"}, {"formula": "Lu2O3", "space_group": "Ia-3", "share_of_atoms": 0.2, "formation_energy_eV_per_atom": -3.86, "structure_is_from": "the Materials Project"}], "energy_above_that_mixture_meV_per_atom": 57}, "measured": ["Measured on LuAlO3 (perovskite, Pnma): density 8.34 g/cm³ (single crystal).", "Measured on LuAlO3 (perovskite, Pnma): density 8.3 g/cm³ (single crystal, Ce-activated)."], "structure": {"cell": {"a": 5.167, "b": 7.413, "c": 5.179}, "sites": [["Lu", "4e", 0, 0.25, 0.48], ["Al", "4a", 0, 0, 0], ["O", "4e", 0, 0.25, 0.8997], ["O", "8g", 0.25, 0.0557, 0.25]], "relaxed_in": "r²SCAN", "before_relaxation": {"source": "a guess, made by putting other elements into another crystal's structure, and relaxing or resizing it with learned potentials", "space_group": "Imma", "cell": {"a": 5.169, "b": 7.444, "c": 5.153}, "sites": [["Lu", "4e", 0, 0.25, 0.4772], ["Al", "4a", 0, 0, 0], ["O", "4e", 0, 0.25, 0.8983], ["O", "8g", 0.25, 0.0565, 0.25]]}}, "notes_on_the_results": {"notes": ["Through its 7 O, Lu shares edges with 4 Lu and 6 Al, and corners with 2 Lu and 2 Al. Through its 6 O, Al shares edges with 6 Lu, and corners with 2 Lu and 6 Al (Al–O–Al 149 to 155°).", "Another structure of this formula, one from the Materials Project in space group Pnma, lies 50 meV per atom below the crystal. That structure has a formation energy of −3.609 eV per atom and 9.9 Å³ per atom, and is listed with 20 atoms in its primitive cell. On its own mesh of k-points, that structure's gap is 6.8 eV in r²SCAN.", "The relaxed crystal is itself among the listed phases, one built by analogy with a form of LaAlO₃.", "No moments survive from a start with parallel spins.", "The band gap is direct, at Γ."]}, "run_times": {"relaxation_and_ground_state": ["The learned potential PET-MAD, first guess at the structure, which DFT may not use (10 atoms): 10 s on 4 vCPUs (Intel Xeon).", "r²SCAN single point, 2 runs (10 atoms): 10 s (7×7×7 k-mesh) and 11 s (5×5×5 k-mesh, spin-polarised) on 4 vCPUs (AMD EPYC).", "r²SCAN relaxation (10 atoms, 5×5×5 k-mesh, 5 steps): 11 s on 4 vCPUs (AMD EPYC).", "r²SCAN single point with band energies, 2 runs (10 atoms, 5×5×5 k-mesh): 8 s (bands at 4 k-points) and 12 s (bands at 95 k-points) on 4 vCPUs (AMD EPYC).", "Together these used 4.1 vCPU-minutes."]}}